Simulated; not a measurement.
{"formula": "Li8N2Se", "space_group": "I4_1md", "property": "point defect", "of": {"defect": "interstitial H"}, "method": {"name": "HSE06 supercell at one k-point, with the atoms held where r²SCAN left them after a search in PBEsol, and corrected for its size", "program": "VASP 6.6.1, with our DFT code for the band gap and the permittivities, and pydefect 0.10.1 for the correction", "known_error": "Hydrogen's levels were 0.09 eV from measured ones on average in eight semiconductors, though in wide gaps it came out deep where a shallow state is also seen."}, "notes": ["Charges from +1 to −1 were calculated, in a supercell of 88 atoms whose images lie 9.9 Å apart. There, at one mean-value k-point, away from Γ, VASP relaxed eleven defect structures with PBEsol, and then, with r²SCAN, the best at each charge that the defect held. A relaxation stops, often at its first step in the second functional, once it is predicted to gain under 4 meV more in the first or 8 meV in the second, and that gain is counted. One that runs out of steps may have up to 50 meV left. The size correction (after Kumagai and Oba) uses a static permittivity of 18.5 to 18.6 by axis.", "Only its likeliest places were calculated, so a lower one may have been missed. Only the nearest neighbours are listed, so longer bonds may be left out.", "The remaining notes are on the crystal's structure and ground state.", "The gap in r²SCAN is typically 20 to 30% too narrow, by our tests."], "caution": "Some of these results are doubtful; see the notes after them.", "structure": {"cell": {"a": 7.02, "c": 9.897}, "sites": [["Li", "4a", 0, 0, 0], ["Li", "4a", 0, 0, 0.4229], ["Li", "8b", 0, 0.1533, 0.1935], ["Li", "16c", 0.1881, 0.2353, 0.5584], ["N", "8b", 0, 0.2685, 0.3841], ["Se", "4a", 0, 0, 0.7349]], "relaxed_in": "r²SCAN", "starting_structure": "a calculated one from the Materials Project"}, "values": {"host_band_gap_eV": 3.0, "stable_charges": [1, -1], "transition_levels": [{"charges": "+1/-1", "above_valence_band_eV": 2.37, "below_conduction_band_eV": 0.64}]}, "ground_state": {"method": "r²SCAN", "program": "our DFT code", "energy_above_hull_meV_per_atom": 0, "magnetic_order": "none"}, "notes_on_the_results": {"notes": ["VASP then ran HSE06 on three of the defect's structures and on the perfect cell, with the atoms held. Those are the states that were stable in r²SCAN or might become so, and the hybrid hasn't tested any other charge. The valence-band top is the perfect cell's highest level, moved by r²SCAN's step from its k-point to the true top, and the gap of 3.0 eV is HSE06's by our DFT code.", "As the Fermi level rises through the gap, the defect's charge goes from +1 to −1. (+1/−1) lies 2.37 eV above the valence-band top and 0.64 eV below the conduction-band bottom. It takes more than one electron at once (negative U), and there the charge 0 lies 0.62 eV higher by a hydrogen-like estimate.", "Counting from the valence-band top, the study from r²SCAN's energies, in the same gap, has (+1/−1) at 2.35 eV.", "At a charge of +1, it has 1 N at 1.05 Å, and 2 Li atoms have moved 0.8 to 1.0 Å off their sites. At a charge of −1, it has 3 Li at 1.70 to 2.00 Å.", "HSE06 often makes so wide a gap too narrow, by a few tenths of an eV or, in the widest, by over 2 eV, so levels may lie further from one edge or both than is given, and one just inside the true gap may be missed."]}, "run_times": {"this_property": ["Our DFT code, r²SCAN single point (22 atoms, 75 k-points): 10 s on 4 vCPUs (Intel Xeon).", "Our DFT code, HSE06 single point with band energies (22 atoms, 75 k-points, bands at 4 k-points): 1.8 min on 16 vCPUs (Intel Xeon).", "Our DFT code, r²SCAN single point with band energies (22 atoms, 75 k-points, bands at 4 k-points): 12 s on 4 vCPUs (Intel Xeon).", "Our DFT code, r²SCAN DFPT Γ-point phonons, permittivity and Born charges with their ground state (22 atoms, 75 k-points, further k-points of its own for the field's response): 41 s on 16 vCPUs (AMD EPYC).", "pydefect, finite-size charge corrections, 13 runs: 2 to 4 s each on 4 vCPUs, summing to 39 s.", "Its runs, timed or not, include those on the perfect crystal, and the semilocal search for the defect's structures."]}}